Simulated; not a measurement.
{"formula": "ZnVO(SeO3)2", "space_group": "P2_1/c", "property": "refractive index and optical absorption", "method": {"name": "r²SCAN+U by independent particles, moved to HSE06's gap, without excitons, local fields, phonons or spin–orbit coupling", "program": "dft", "known_error": "We have no test on magnets, and in our tests on 54 other crystals with direct gaps over 1.2 eV, it missed the refractive index measured below the gap by 3% on average."}, "notes": ["In a magnet one shift for all transitions is crude, and those within an ion's own shell, which colour many such crystals, are missing.", "The onsets share the error of HSE06's gap. In our tests on seven magnetic oxides of Ti or V, HSE06's gap was 0.9 to 2.2 eV wider than the measured one.", "Coordinates of k are in the reciprocal axes of the conventional cell.", "The remaining notes are on the crystal's structure and ground state.", "r²SCAN+U can choose the wrong magnetic order, or give one to a crystal that really has none.", "A U can give moments to a compound with one d electron that really has none, as it does the metal SrVO₃, and VO₂, whose ions really pair."], "caution": "The crystal's structure or ground state is in some doubt; see the notes after the results.", "values": {"refractive_index_at_long_wavelengths": 1.88, "electronic_permittivity": 3.54, "refractive_index_at_589_nm": 1.92, "refractive_index_at_589_nm_by_polarisation": {"perpendicular to the ab plane": 1.88, "along b": 1.92, "along a": 1.96}, "birefringence_at_long_wavelengths": 0.077, "birefringence_at_589_nm": 0.083, "abbe_number": 34, "onset_of_direct_absorption_at_1_per_μm_eV": 4.72, "onset_above_band_gap_eV": 1.26, "onset_of_direct_absorption_at_10_per_μm_eV": 5.3, "direct_absorption_at_589_nm_per_μm": 0, "efficiency_of_an_ideal_solar_cell_0.5_μm_thick_by_direct_absorption_percent": 0.2}, "structure": {"cell": {"a": 7.444, "b": 12.549, "c": 7.749, "beta": 120.95}, "sites": [["Zn", "4e", 0.2148, 0.008, 0.0108], ["V", "4e", 0.4652, 0.7457, 0.223], ["Se", "4e", 0.0343, 0.2324, 0.1072], ["Se", "4e", 0.3402, 0.0103, 0.659], ["O", "4e", 0.0297, 0.0952, 0.0731], ["O", "4e", 0.1643, 0.7264, 0.1207], ["O", "4e", 0.185, 0.0362, 0.7499], ["O", "4e", 0.2346, 0.2353, 0.572], ["O", "4e", 0.4418, 0.5953, 0.7142], ["O", "4e", 0.4689, 0.7307, 0.0174], ["O", "4e", 0.4992, 0.5926, 0.3094]], "relaxed_in": "r²SCAN+U (U = 1 eV on V)", "starting_structure": "a measured one from the Crystallography Open Database"}, "ground_state": {"method": "r²SCAN+U", "program": "dft", "energy_above_hull_meV_per_atom": 0, "magnetic_order": "ferrimagnetic", "kind_of_order_is_decided_in_this_method": false}, "notes_on_the_results": {"notes": ["Every transition is moved up by 1.56 eV, which makes the least direct gap 3.51 eV, as in HSE06. The band gap in HSE06 is 3.46 eV, and without phonons nothing is absorbed between the two.", "The transition across r²SCAN+U's least direct gap, at the zone-boundary point k = (0.5, 0.5, 0), is forbidden or nearly so: its Kane energy 2|p|²/m is under 0.01 eV. The first transition at that point whose mean Kane energy is 1 eV or more lies 2.38 eV higher.", "Direct absorption that is under 1 per μm, but can still matter in a thick piece, begins at the least direct gap of 3.51 eV.", "Some polarisation reaches 1 per μm at 4.67 eV, and at 5.07 eV all of them do, a spread of 0.40 eV. The first polarisation lies nearly perpendicular to the ac plane and the last at 11° from c, 88° apart.", "Up to 11 eV, the mean ε₂, smoothed, has a peak of 5.0 at 7.8 eV.", "The remaining notes are on the crystal's structure and ground state.", "The magnetic order is undecided, since the lowest states are too close to rank with confidence.", "The gap depends on the order: in r²SCAN+U and on the same k-points, another state, with opposed spins and no net moment, has a gap that is 0.09 eV wider."]}, "run_times": {"this_property": ["HSE06 single point with band energies (44 atoms, 20 k-points, bands at 7 k-points, spin-polarised): 5.7 min on 32 vCPUs (AMD EPYC).", "r²SCAN+U single point with independent-particle optics, 2 runs (44 atoms, 90 k-points, spin-polarised): 12 min (1 k-point for the optics, 83 empty bands) and 90 min (152 empty bands) on 16 vCPUs (AMD EPYC).", "Together these used 30 vCPU-hours."]}}